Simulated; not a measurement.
{"material": "amorphous Ge₃₆Sb₃₂S₃₂", "family": "selector and phase-change alloys", "design": {"base": "Sb", "second": "S", "second_percent": 32, "third": "Ge", "third_percent": 36, "fourth": null, "fourth_percent": 0}, "nominal_atomic_percent": {"Ge": 36.0, "S": 32.0, "Sb": 32.0}, "method": "One cell of this glass, which learned potentials quenched from the melt and DFT then relaxed. One cell's values scatter about the glass's. The melts were cooled under a load, which was chosen to bring six trial glasses near their measured densities. So fast a quench leaves more disorder than a real glass has, and the composition may really crystallise or unmix. VASP then calculated the cells in r²SCAN+rVV10 at one k-point, without spin. A cell counts as relaxed if no force is over 0.15 eV/Å. A learned potential proposes how the ions follow a strain or a field, and directions in which it slides are pinned. That can leave one cell's modulus a fifth too high. The moduli are Voigt's averages, an upper bound. Neighbours are counted within 0.4 Å of the sum of their covalent radii but not across four-membered rings, and their means are over the atoms. The mean bond length averages each kind of bond's median. The formation energy is from the elements' crystals and molecules, whose runs had their own cutoff and k-meshes, with no correction. The electrons' responses are plain r²SCAN's. The spectrum is of independent electrons on a finer mesh, with the empty bands raised by HSE06's shift. Tauc's line is fitted where α is 100,000 to 400,000 per cm. The index is at 1550 nm, from that spectrum alone. The index leaves out the defects' absorption, below the Tauc gap or under 0.25 eV in r²SCAN. A nearly gapless cell's index can be a fifth from the others'.", "check_against_measurements": {"summary": "Against measurements on chalcogenide films and glasses, this method's mean error, and its root-mean-square error in a change, were: density 3% low and 4% (32 cases, and 1 with no value); Young's modulus 14% low and 20% (32 cases); index 7% high and 11% (18 cases); dielectric constant κ 4% high and 24% (8 cases, and 2 with no value); Tauc gap 22% low and 29% (27 cases). Over amorphous materials of all sorts, they were 1% high and 2% for 50 bond lengths, and 1% high and 13% for 53 coordination numbers. Between like materials the Tauc gap did no better than predicting no change. There were too few cases to judge dielectric constant κ. No formation energy or thermal conductivity was compared.", "properties": {"density": {"bar": "met", "least_change_taken_as_resolved": "10%"}, "Young's modulus": {"bar": "missed, with an error in a change of 20%, against a bar of 13% and 44% for predicting no change", "least_change_taken_as_resolved": "22%"}, "refractive index": {"bar": "missed, with an error in a change of 11%, against a bar of 3.5% and 22% for predicting no change", "least_change_taken_as_resolved": "13%"}, "mean bond length": {"bar": "missed, with an error in a change of 2.7% among films, against a bar of 2% and 22% for predicting no change", "least_change_taken_as_resolved": "4%"}, "mean coordination number": {"bar": "missed, with an error in a change of 13% (15% among films), against a bar of 10% and 69% for predicting no change", "least_change_taken_as_resolved": "17%"}}, "failed": {"Tauc gap, between like materials": "an error in a change of 29%, against a bar of 9% and 24% for predicting no change"}}, "atoms_in_the_cell": {"Ge": 36, "S": 32, "Sb": 32}, "density_g_per_cm3": 4.672, "youngs_modulus_gpa": 36.118, "mean_coordination": 3.1, "mean_bond_length_angstrom": 2.537, "formation_energy_ev_per_atom": -0.047, "bulk_modulus_gpa": 24.128, "shear_modulus_gpa": 14.441, "failures": [], "structure_from_the_learned_potential": {"cubic_cell_side_angstrom": 13.868, "positions_angstrom": {"Ge": [[9.965, 6.138, 3.613], [4.768, 1.27, 5.058], [1.011, 8.826, 3.212], [12.618, 8.726, 2.014], [3.275, 9.175, 6.165], [9.331, 11.193, 10.569], [10.936, 5.299, 11.988], [13.306, 1.088, 8.161], [8.376, 7.695, 9.865], [4.883, 6.896, 0.153], [3.739, 10.073, 12.805], [13.146, 13.479, 11.378], [13.256, 5.422, 12.86], [13.433, 3.192, 9.525], [4.642, 13.445, 9.875], [3.386, 4.643, 11.385], [9.403, 8.506, 7.824], [8.189, 0.135, 12.146], [6.901, 3.448, 13.56], [1.329, 3.554, 2.177], [0.777, 2.468, 4.304], [13.45, 9.982, 12.157], [6.676, 9.299, 10.641], [1.809, 0.879, 7.491], [1.585, 11.234, 12.857], [5.778, 0.397, 1.631], [5.837, 11.189, 13.416], [5.368, 13.202, 6.493], [8.277, 0.576, 5.244], [12.979, 12.274, 0.993], [3.445, 9.128, 2.768], [9.417, 1.27, 1.417], [4.549, 2.847, 8.763], [3.621, 11.532, 7.028], [13.641, 9.255, 6.475], [5.872, 13.234, 12.05]], "S": [[6.799, 2.289, 5.174], [1.849, 12.787, 6.439], [7.209, 12.47, 5.457], [1.495, 13.215, 11.839], [4.989, 6.579, 11.752], [7.15, 11.264, 9.711], [8.373, 2.344, 12.14], [9.525, 1.007, 7.042], [5.114, 3.188, 10.985], [1.606, 8.876, 7.779], [7.241, 2.198, 1.777], [12.94, 12.954, 9.229], [9.668, 0.188, 3.547], [4.171, 11.238, 2.948], [2.915, 1.162, 9.524], [0.664, 10.439, 4.74], [13.177, 8.382, 13.682], [4.039, 0.992, 2.942], [10.077, 10.664, 8.194], [1.242, 11.582, 1.166], [3.129, 8.425, 0.405], [3.179, 5.045, 9.012], [7.395, 9.714, 12.795], [6.134, 0.352, 8.394], [11.673, 10.862, 2.107], [3.951, 4.978, 0.74], [8.796, 13.128, 0.269], [3.634, 11.519, 9.337], [12.1, 11.808, 12.67], [0.324, 0.307, 3.761], [4.842, 0.799, 13.465], [9.612, 13.507, 10.517]], "Sb": [[10.349, 7.88, 11.647], [3.452, 4.938, 3.215], [4.063, 8.682, 10.536], [12.957, 1.019, 1.714], [11.736, 0.836, 5.917], [0.365, 3.037, 12.168], [11.373, 6.734, 7.549], [5.544, 5.662, 7.426], [2.843, 2.862, 6.001], [6.488, 11.653, 2.096], [6.704, 8.162, 1.645], [5.127, 7.36, 3.85], [0.675, 5.422, 8.487], [9.477, 4.673, 0.251], [0.75, 6.865, 11.005], [11.817, 11.336, 6.537], [10.841, 3.293, 10.184], [12.576, 3.606, 5.557], [12.608, 8.681, 9.992], [11.751, 1.641, 12.413], [10.275, 9.974, 4.492], [1.066, 6.391, 4.361], [5.473, 8.477, 7.668], [11.85, 7.582, 4.829], [11.191, 3.891, 2.952], [9.483, 4.625, 7.222], [7.616, 5.198, 9.396], [7.77, 8.644, 5.732], [1.658, 1.566, 0.46], [13.404, 5.475, 1.885], [7.834, 5.837, 5.187], [9.514, 7.343, 1.298]]}}, "structure_relaxed_by_dft": {"cubic_cell_side_angstrom": 13.888, "positions_angstrom": {"Ge": [[10.15, 6.096, 3.782], [4.805, 1.268, 5.048], [0.936, 8.843, 3.152], [12.444, 8.825, 1.993], [3.336, 9.18, 6.131], [9.27, 11.2, 10.579], [11.012, 5.304, 12.028], [13.295, 1.051, 8.119], [8.331, 7.664, 9.949], [4.943, 7.003, 0.165], [3.681, 10.093, 12.803], [13.126, 13.495, 11.325], [13.324, 5.483, 12.935], [13.507, 3.11, 9.566], [4.577, 13.504, 9.858], [3.409, 4.626, 11.493], [9.398, 8.414, 7.905], [8.177, 0.166, 12.128], [7.001, 3.541, 13.612], [1.478, 3.645, 2.162], [0.817, 2.484, 4.263], [13.432, 10.03, 12.136], [6.654, 9.343, 10.626], [1.788, 0.848, 7.476], [1.537, 11.261, 12.85], [5.776, 0.495, 1.593], [5.751, 11.284, 13.377], [5.342, 13.204, 6.482], [8.307, 0.439, 5.257], [12.903, 12.356, 0.933], [3.408, 9.232, 2.759], [9.43, 1.195, 1.452], [4.441, 2.915, 8.745], [3.612, 11.532, 7.033], [13.691, 9.327, 6.511], [5.822, 13.345, 12.027]], "S": [[6.883, 2.204, 5.203], [1.778, 12.737, 6.489], [7.213, 12.373, 5.585], [1.462, 13.248, 11.843], [5.024, 6.622, 11.78], [7.112, 11.312, 9.662], [8.427, 2.361, 12.149], [9.618, 0.882, 7.008], [5.145, 3.211, 10.942], [1.662, 8.861, 7.758], [7.288, 2.246, 1.8], [12.925, 12.914, 9.184], [9.558, 13.809, 3.501], [4.067, 11.389, 2.868], [2.85, 1.182, 9.555], [0.553, 10.468, 4.698], [13.014, 8.483, 13.679], [4.047, 1.137, 2.936], [10.192, 10.538, 8.273], [1.138, 11.607, 1.133], [3.092, 8.425, 0.398], [3.161, 5.053, 9.117], [7.371, 9.852, 12.766], [6.07, 0.387, 8.375], [11.58, 11.003, 2.091], [4.101, 5.04, 0.773], [8.718, 13.144, 0.234], [3.581, 11.569, 9.348], [12.053, 11.841, 12.62], [0.313, 0.324, 3.672], [4.86, 0.939, 13.451], [9.622, 13.526, 10.522]], "Sb": [[10.368, 7.873, 11.682], [3.633, 5.016, 3.276], [4.053, 8.656, 10.567], [12.955, 1.106, 1.618], [11.821, 0.785, 5.823], [0.405, 3.105, 12.203], [11.284, 6.484, 7.902], [5.537, 5.73, 7.277], [2.858, 2.823, 6.012], [6.414, 11.741, 2.026], [6.803, 8.306, 1.581], [5.192, 7.508, 3.746], [0.684, 5.395, 8.511], [9.592, 4.719, 0.331], [0.727, 6.864, 10.99], [11.793, 11.303, 6.51], [10.894, 3.309, 10.181], [12.63, 3.583, 5.627], [12.622, 8.683, 9.977], [11.782, 1.656, 12.391], [10.463, 9.681, 4.517], [1.215, 6.44, 4.403], [5.571, 8.509, 7.652], [12.051, 7.359, 5.297], [11.341, 3.82, 2.999], [9.393, 4.443, 7.267], [7.509, 5.169, 9.402], [7.882, 8.56, 5.703], [1.648, 1.582, 0.458], [13.497, 5.533, 2.011], [7.877, 5.732, 5.157], [9.662, 7.393, 1.422]]}}, "run_times": ["melt and quench on a learned NEP in LAMMPS, and an anneal on PET-MAD-S 1.6, 6 runs (100 atoms): 1,086 to 1,177 s each on 4 vCPUs (AMD EPYC).", "r²SCAN+rVV10 relaxation in VASP, 6 runs (100 atoms): 507 to 790 s each on 16 vCPUs (AMD EPYC, Intel Xeon).", "r²SCAN response to a field in VASP, with no result, 3 runs: 91 to 16,373 s each on 16 vCPUs (AMD EPYC).", "r²SCAN+rVV10 elastic constants in VASP, 6 runs (100 atoms): 599 to 1,449 s each on 16 vCPUs (AMD EPYC, Intel Xeon).", "HSE06 levels in VASP, 4 runs (100 atoms): 123 to 183 s each on 16 vCPUs (AMD EPYC).", "r²SCAN optical spectrum in VASP, 4 runs (100 atoms): 475 to 555 s each on 16 vCPUs (AMD EPYC, Intel Xeon).", "r²SCAN response to a field in VASP (100 atoms): 4,189 s on 16 vCPUs (AMD EPYC).", "r²SCAN+rVV10 force constants in VASP (100 atoms): 602 s on 16 vCPUs (Intel Xeon)."]}